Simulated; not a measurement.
{"formula": "SrB2S4", "space_group": "R-3", "property": "electric field gradients and quadrupole couplings", "method": {"name": "r²SCAN", "program": "dft", "known_error": "In our tests on 74 crystals, 83 quadrupole couplings of various elements lay typically 10% from the measured ones, and within 25% four times in five, though small ones can be far off."}, "notes": ["The gradients are for atoms at rest. Vzz is the tensor's principal value of largest size. A coupling is the size of eQVzz/h, for the isotope's tabulated quadrupole moment Q (Stone, IAEA, INDC(NDS)-0833, 2021). A site's number counts its element's sites in the structure's order.", "The remaining notes are on the crystal's structure and ground state.", "A real form can lie above another if it is made at high pressure or temperature. DFT can also misrank two forms, as r²SCAN puts rutile above anatase, and hcp Co above bcc.", "The gap in r²SCAN is typically 20 to 30% too narrow, by our tests."], "structure": {"cell": {"a": 8.687, "c": 21.778}, "sites": [["Sr", "3a", 0, 0, 0], ["Sr", "6c", 0, 0, 0.1937], ["B", "18f", 0.0333, 0.2159, 0.5816], ["S", "18f", 0.0353, 0.2305, 0.4146], ["S", "18f", 0.0437, 0.28, 0.9072]], "relaxed_in": "r²SCAN", "starting_structure": "a measured one from the Crystallography Open Database"}, "values": {"sites": {"Sr1": {"Vzz_1e21_V_per_m2": -4.43, "asymmetry": 0.0, "isotope": "87Sr", "quadrupole_coupling_size_MHz": 32.7, "highest_NQR_line_MHz": 5.45}, "Sr2": {"Vzz_1e21_V_per_m2": 1.86, "asymmetry": 0.0, "isotope": "87Sr", "quadrupole_coupling_size_MHz": 13.7, "highest_NQR_line_MHz": 2.28}, "B": {"Vzz_1e21_V_per_m2": 2.51, "asymmetry": 0.25, "Vzz_axis": "at 90° to its shortest bond (to S)", "isotope": "11B", "quadrupole_coupling_size_MHz": 2.46, "highest_NQR_line_MHz": 1.24}, "S1": {"Vzz_1e21_V_per_m2": 9.55, "asymmetry": 0.29, "isotope": "33S", "quadrupole_coupling_size_MHz": 16.0, "highest_NQR_line_MHz": 8.13}, "S2": {"Vzz_1e21_V_per_m2": 8.58, "asymmetry": 0.66, "isotope": "33S", "quadrupole_coupling_size_MHz": 14.4, "highest_NQR_line_MHz": 7.7}}}, "ground_state": {"method": "r²SCAN", "program": "dft", "energy_above_hull_meV_per_atom": 13, "magnetic_order": "none"}, "notes_on_the_results": {"notes": ["By Löwdin's projections, B's p orbital along the axis of Vzz holds 0.61 electrons, and the two across it 0.84 each on average. These counts move charge from anions to cations, so they compare only between sites with like neighbours, and to about 0.03 electron. In our tests such counts followed large changes of a gradient, but not always those of about 10%.", "The remaining notes are on the crystal's structure and ground state.", "The crystal lies 13 meV per atom above another structure of this formula, a measured one (COD 4027828) in space group P2_1/c."]}, "run_times": {"this_property": ["r²SCAN single point with electric field gradients (21 atoms, 98 k-points): 6 s on 16 vCPUs (AMD EPYC).", "r²SCAN single point (21 atoms, 98 k-points): 7 s on 16 vCPUs (AMD EPYC).", "Together these used 3.5 vCPU-minutes."]}}